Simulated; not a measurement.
{"series": "Permittivity and gap: a (hkl) superlattice of rutile TiO₂ and SiO₂, with 5 and 1 planes of cations in turn, stress-free", "what_changes": "the layers' plane", "about": "These values are gathered from the members' own records, and the series may have further members that aren't given here. A pair of members is compared in the methods that have both. The methods disagree on it if two put it in opposite orders, each by more than any stated margin, and it's otherwise too close to tell if one is within that margin. Signs are counted likewise. A percentage is null where the mean size is within the margin. Agreement between methods doesn't show that they're right.", "quantities": [{"quantity": "1000 over the static permittivity normal to the layers", "methods_and_checks": ["DFT in VASP at 0 K, in small ordered cells, from structures that the learned potential PET-MAD proposed. Each functional has its own relaxations. A ferroelectric cell's permittivity is that of one frozen domain. So a dopant or strain that makes it more polar can lower it here, and yet raise it at room temperature, by bringing the Curie point nearer. No such permittivity has a check against measurements. Of the checks against measurements that bear on such cells, r²SCAN+rVV10 passed 1 and missed 2, as the members' records say. None was of a superlattice. Undoped rutile TiO₂ is much too soft here. Its permittivity in r²SCAN+rVV10 is about 270 along a and 440 along c, against a measured 90 and 167 at room temperature, and 115 and 251 at 4 K (Samara and Peercy). So it probably turns polar too readily with strain or dopants. In PBEsol even the stress-free crystal distorts, by its vibration at (½, ½, ¼), which the real one doesn't."], "members": [{"member": "(001)", "r²SCAN+rVV10": 8.9, "PBEsol": 7.0, "LDA": 8.7}, {"member": "(100)", "r²SCAN+rVV10": 15.7, "PBEsol": 14.7, "LDA": 17.6}], "agreement": {"margin": 0.4, "all methods": {"on_each_member's_sign": {"agree": 2, "disagree": 0}, "on_each_pair's_order": {"agree": 1, "disagree": 0}}, "PBEsol against r²SCAN+rVV10": {"on_each_member's_sign": {"agree": 2, "disagree": 0}, "on_each_pair's_order": {"agree": 1, "disagree": 0}, "mean_difference": -1.45, "mean_absolute_difference_as_percent_of_the_mean_size": 11.8, "mean_absolute_difference_in_changes_between_members_as_percent_of_their_mean_size": 13.2}, "LDA against r²SCAN+rVV10": {"on_each_member's_sign": {"agree": 2, "disagree": 0}, "on_each_pair's_order": {"agree": 1, "disagree": 0}, "mean_difference": 0.85, "mean_absolute_difference_as_percent_of_the_mean_size": 8.5, "mean_absolute_difference_in_changes_between_members_as_percent_of_their_mean_size": 30.9}}}, {"quantity": "1000 over the mean static permittivity", "methods_and_checks": ["DFT in VASP at 0 K, in small ordered cells, from structures that the learned potential PET-MAD proposed. Each functional has its own relaxations. A ferroelectric cell's permittivity is that of one frozen domain. So a dopant or strain that makes it more polar can lower it here, and yet raise it at room temperature, by bringing the Curie point nearer. No such permittivity has a check against measurements. Of the checks against measurements that bear on such cells, r²SCAN+rVV10 passed 1 and missed 2, as the members' records say. None was of a superlattice. Undoped rutile TiO₂ is much too soft here. Its permittivity in r²SCAN+rVV10 is about 270 along a and 440 along c, against a measured 90 and 167 at room temperature, and 115 and 251 at 4 K (Samara and Peercy). So it probably turns polar too readily with strain or dopants. In PBEsol even the stress-free crystal distorts, by its vibration at (½, ½, ¼), which the real one doesn't."], "members": [{"member": "(001)", "r²SCAN+rVV10": 10.8, "PBEsol": 9.7, "LDA": 10.9}, {"member": "(100)", "r²SCAN+rVV10": 9.7, "PBEsol": 6.9, "LDA": 10.4}], "agreement": {"margin": 0.3, "all methods": {"on_each_member's_sign": {"agree": 2, "disagree": 0}, "on_each_pair's_order": {"agree": 1, "disagree": 0}}, "PBEsol against r²SCAN+rVV10": {"on_each_member's_sign": {"agree": 2, "disagree": 0}, "on_each_pair's_order": {"agree": 1, "disagree": 0}, "mean_difference": -1.95, "mean_absolute_difference_as_percent_of_the_mean_size": 19.0, "mean_absolute_difference_in_changes_between_members_as_percent_of_their_mean_size": 154.5}, "LDA against r²SCAN+rVV10": {"on_each_member's_sign": {"agree": 2, "disagree": 0}, "on_each_pair's_order": {"agree": 1, "disagree": 0}, "mean_difference": 0.4, "mean_absolute_difference_as_percent_of_the_mean_size": 3.9, "mean_absolute_difference_in_changes_between_members_as_percent_of_their_mean_size": 54.5}}}, {"quantity": "the permittivity between fields of ±1 MV/cm normal to the layers", "methods_and_checks": ["DFT in VASP at 0 K, in small ordered cells, from structures that the learned potential PET-MAD proposed. Each functional has its own relaxations. Of the checks against measurements that bear on such cells, r²SCAN+rVV10 passed none and missed 1, as the members' records say. None was of a superlattice."], "members": [{"member": "(001)", "r²SCAN+rVV10": 108.0, "PBEsol": 130.0, "LDA": 110.0}, {"member": "(100)", "r²SCAN+rVV10": 63.7, "PBEsol": 67.5, "LDA": 56.7}], "agreement": {"margin": 3.2, "all methods": {"on_each_member's_sign": {"agree": 2, "disagree": 0}, "on_each_pair's_order": {"agree": 1, "disagree": 0}}, "PBEsol against r²SCAN+rVV10": {"on_each_member's_sign": {"agree": 2, "disagree": 0}, "on_each_pair's_order": {"agree": 1, "disagree": 0}, "mean_difference": 12.9, "mean_absolute_difference_as_percent_of_the_mean_size": 15.0, "mean_absolute_difference_in_changes_between_members_as_percent_of_their_mean_size": 41.1}, "LDA against r²SCAN+rVV10": {"on_each_member's_sign": {"agree": 2, "disagree": 0}, "on_each_pair's_order": {"agree": 1, "disagree": 0}, "mean_difference": -2.5, "mean_absolute_difference_as_percent_of_the_mean_size": 5.2, "mean_absolute_difference_in_changes_between_members_as_percent_of_their_mean_size": 20.3}}}, {"quantity": "the gap, in eV", "methods_and_checks": ["DFT in VASP at 0 K, in small ordered cells, from structures that the learned potential PET-MAD proposed. Each functional has its own relaxations, but for the hybrids and any G₀W₀, which are on the r²SCAN+rVV10 structures. Of the checks against measurements that bear on such cells, HSE06 passed 1 and missed none, as the members' records say. None was of a superlattice."], "members": [{"member": "(001)", "r²SCAN+rVV10": 2.12, "PBEsol": 1.77, "LDA": 1.72, "HSE06": 3.34, "dielectric-dependent hybrid": 3.07}, {"member": "(100)", "r²SCAN+rVV10": 2.01, "PBEsol": 1.63, "LDA": 1.6, "HSE06": 3.22, "dielectric-dependent hybrid": 2.94}], "agreement": {"margin": 0.02, "all methods": {"on_each_member's_sign": {"agree": 2, "disagree": 0}, "on_each_pair's_order": {"agree": 1, "disagree": 0}}, "PBEsol against r²SCAN+rVV10": {"on_each_member's_sign": {"agree": 2, "disagree": 0}, "on_each_pair's_order": {"agree": 1, "disagree": 0}, "mean_difference": -0.365, "mean_absolute_difference_as_percent_of_the_mean_size": 17.7, "mean_absolute_difference_in_changes_between_members_as_percent_of_their_mean_size": 27.3}, "LDA against r²SCAN+rVV10": {"on_each_member's_sign": {"agree": 2, "disagree": 0}, "on_each_pair's_order": {"agree": 1, "disagree": 0}, "mean_difference": -0.405, "mean_absolute_difference_as_percent_of_the_mean_size": 19.6, "mean_absolute_difference_in_changes_between_members_as_percent_of_their_mean_size": 9.1}, "HSE06 against r²SCAN+rVV10": {"on_each_member's_sign": {"agree": 2, "disagree": 0}, "on_each_pair's_order": {"agree": 1, "disagree": 0}, "mean_difference": 1.22, "mean_absolute_difference_as_percent_of_the_mean_size": 58.8, "mean_absolute_difference_in_changes_between_members_as_percent_of_their_mean_size": 9.1}, "dielectric-dependent hybrid against r²SCAN+rVV10": {"on_each_member's_sign": {"agree": 2, "disagree": 0}, "on_each_pair's_order": {"agree": 1, "disagree": 0}, "mean_difference": 0.94, "mean_absolute_difference_as_percent_of_the_mean_size": 45.5, "mean_absolute_difference_in_changes_between_members_as_percent_of_their_mean_size": 18.2}}}]}